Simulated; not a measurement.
{"formula": "SrMo(PO4)2", "space_group": "P-1", "property": "effective masses", "method": {"name": "r²SCAN+U without spin–orbit coupling or phonons, as the bare bands' conductivity masses, averaged over each edge's carriers at 300 K", "program": "The DFT code and BoltzTraP2 26.3.1"}, "notes": ["A carrier's mass is the harmonic mean over directions.", "The distance to the next band is the least at one k-point, among the states within 0.1 eV of the edge.", "The moments are held in their order, which a real crystal may have lost at 300 K. Another order, even of nearly the same energy, can halve or double a heavy mass.", "Values are capped at 50 mₑ. A heavier mass is only rough, and the interpolation's noise can make it far too light.", "These masses can depend strongly on the U, and with the same U two codes differed by a quarter in one of our tests. Real carriers in such a crystal may hop as small polarons, which are left out.", "Coordinates of k are in the reciprocal axes of the conventional cell.", "The remaining notes are on the crystal's structure and ground state.", "The gap in r²SCAN+U may be too narrow, but a U on Mo or W can also open a gap in a crystal that is really a metal.", "r²SCAN+U can choose the wrong magnetic order, or give one to a crystal that really has none."], "caution": "Some of these results are doubtful; see the notes after them.", "values": {"electron_mass_mₑ": "over 50", "electron_masses_by_direction_mₑ": {"at 7° from [110]": 34, "at 9° from [101]": "over 50", "at 9° from [1−1−1]": "over 50"}, "electron_density_of_states_mass_mₑ": 23, "effective_density_of_conduction_states_at_300_K_per_cm3": 2.8e+21, "conduction_bottom_at": "near k = (0.27, −0.19, 0.38)", "distance_to_the_next_conduction_band_of_its_spin_eV": 1.13, "hole_mass_mₑ": 38, "hole_masses_by_direction_mₑ": {"at 2° from a": 14, "at 14° from [011]": "over 50", "at 11° from [01−1]": "over 50"}, "hole_density_of_states_mass_mₑ": 18, "effective_density_of_valence_states_at_300_K_per_cm3": 1.9e+21, "valence_top_at": "Γ", "distance_to_the_next_valence_band_of_its_spin_eV": 0.23}, "structure": {"cell": {"a": 5.503, "b": 7.128, "c": 9.013, "alpha": 106.63, "beta": 97.98, "gamma": 100.36}, "sites": [["Sr", "2i", 0.2068, 0.2768, -0.0041], ["Mo", "2i", 0.1405, 0.8437, 0.5785], ["P", "2i", 0.1218, 0.5144, 0.7559], ["P", "2i", 0.3625, 0.0341, 0.2954], ["O", "2i", 0.086, 0.5705, 0.1716], ["O", "2i", 0.0703, 0.7215, 0.7404], ["O", "2i", 0.1074, 0.3724, 0.5866], ["O", "2i", 0.1609, 0.979, 0.3942], ["O", "2i", 0.2253, 0.0095, 0.1327], ["O", "2i", 0.3756, 0.5485, 0.859], ["O", "2i", 0.4229, 0.0863, 0.7103], ["O", "2i", 0.4736, 0.7549, 0.6018]], "relaxed_in": "r²SCAN+U (U = 2.7 eV on Mo)", "starting_structure": "a calculated one from the Alexandria database"}, "ground_state": {"method": "r²SCAN+U", "program": "dft", "energy_above_hull_meV_per_atom": 98, "magnetic_order": "antiferromagnetic"}, "notes_on_the_results": {"notes": ["The conduction band comes within 0.02 eV of its bottom at the zone-boundary point k = (0, 0, 0.5) too.", "Electrons, whose edge lies at a point near k = (0.27, −0.19, 0.38): 33.9 mₑ at 7° from [110], 120 at 9° from [101] and 160 at 9° from [1−1−1], with a harmonic mean of 68. Their band comes within 0.02 eV of that edge at the zone-boundary point k = (0, 0, 0.5), where the gap counts as direct. Their density-of-states mass, with all bands and valleys, is 23.1 mₑ. At the edge's own wavevector, the next band of its spin lies 1.14 eV higher. Among the states within 0.1 eV of the edge, that vertical distance falls to about 1.13 eV.", "The valence band comes within 0.02 eV of its top at the zone-boundary point k = (0, 0, 0.5) too.", "Holes, whose edge lies at Γ: 14.2 mₑ at 2° from a, 150 at 14° from [011] and 310 at 11° from [01−1], with a harmonic mean of 37.5. Their band comes within 0.02 eV of that edge at the zone-boundary point k = (0, 0, 0.5), where the gap counts as direct. Their density-of-states mass, with all bands and valleys, is 18.0 mₑ. At the edge's own wavevector, the next band of its spin lies 0.30 eV lower. Among the states within 0.1 eV of the edge, that vertical distance falls to about 0.23 eV.", "HSE06 puts the valence top at zone-boundary point k = (0.5, −0.5, 0), so the holes' masses may differ from these.", "The remaining notes are on the crystal's structure and ground state.", "A U works against bonds between atoms of Mo or W, and favours moments in their place. In this crystal, atoms of Mo or W have moments, and their polyhedra share edges or faces. Not all such neighbours really bond. But if these do, their moments, their couplings and the gap may be false, and a form with shorter bonds may be more stable. An oxide may also seem much more stable than it is: of 36 with such moments, the U lowered the energy above the hull in 28, and by over 100 meV per atom in 11."], "on_the_method": {"known_error": "We have no test on magnets or on bands as narrow as its electrons' and holes', whose masses depend strongly on the functional and the U, and whose real carriers often hop as small polarons."}}, "run_times": {"this_property": ["r²SCAN+U single point with band energies, 5 runs (24 atoms, 144 k-points, spin-polarised): from 45 s (bands at 2 k-points) to 2.3 min (bands at 320 k-points) on 16 vCPUs (AMD EPYC), summing to 7.2 min.", "BoltzTraP2, band interpolation and Boltzmann transport (24 atoms, 8 bands, 98 irreducible k-points): 4 s on 4 vCPUs (AMD EPYC).", "Together these used 1.9 vCPU-hours."]}}